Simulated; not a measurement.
{"formula": "Sr2Ni4InSb3", "space_group": "P-4m2", "property": "surface energy and work function", "of": {"face": "(1 1 2)", "termination": "NiSb, with Sr2Ni2InSb at 0.66 Å beneath it as cut"}, "method": {"name": "r²SCAN on a slab", "program": "dft", "known_error": "In our r²SCAN tests, work functions were 0.2 eV too low on average and up to 0.7 (37 faces of 16 crystals), and five elements' mean surface energies within 21% of measurement; compounds' are untested."}, "notes": ["The slab has no spin, so any moment that Ni would take up at the face is left out.", "The surface stress is rough: in our test on one face of a metal, it went from 0.8 to 1.9 N/m with the mesh and the thickness.", "The cut breaks 10.5 Sr–Ni (3.34 to 3.42 Å), 7.9 Ni–Sb (2.57 to 2.59 Å), 7.9 Sr–Sb (3.37 to 3.49 Å), 2.6 In–Sb (3.14 Å), 2.6 Ni–In (2.59 Å) and 2.6 Sr–In (3.49 Å) bonds per nm², besides 2.6 Ni–Ni (3.14 Å) contacts, for the two new faces together.", "The slab is bare and stoichiometric. A learned potential (PET-OMat) chose its cut and starting positions, from which r²SCAN relaxed it. A reconstruction may have been missed, and no other thickness was tried.", "The values leave out spin–orbit coupling."], "values": {"surface_energy_J_per_m2": 0.83, "work_function_eV": 3.71, "tensile_surface_stress_averaged_over_directions_N_per_m": -0.1, "outer_atoms_move_out_from_slab_middle_A": {"Ni": -0.35, "Sb": -0.08}}, "structure": {"cell": {"a": 4.447, "c": 10.356}, "sites": [["Sr", "2g", 0, 0.5, 0.2408], ["Ni", "1a", 0, 0, 0], ["Ni", "1b", 0.5, 0.5, 0], ["Ni", "2g", 0, 0.5, 0.6292], ["In", "1c", 0.5, 0.5, 0.5], ["Sb", "1d", 0, 0, 0.5], ["Sb", "2g", 0, 0.5, 0.8759]], "relaxed_in": "r²SCAN", "starting_structure": "a calculated one from the Alexandria database", "slab": {"atoms": 40, "thickness_A": 10.8, "surface_cell": {"a": 6.29, "b": 12.12, "gamma": 90.0}}}, "ground_state": {"method": "r²SCAN", "program": "dft", "energy_above_hull_meV_per_atom": 37, "magnetic_order": "none"}, "run_times": {"this_property": ["The learned potential PET-OMat, first guess at the structure, which DFT may not use (10 atoms): 9 s on 4 vCPUs (AMD EPYC).", "The learned potential PET-OMat, screening and relaxations of candidate slabs, 3 runs (at most 112 atoms): from 29 s (1 face) to 4.7 min (13 faces) on 16 vCPUs, summing to 6.0 min.", "r²SCAN relaxation in a fixed cell, 4 runs (cell with vacuum): from 51 s (40 atoms, 45 k-points, 5 steps) to 2.0 min (30 atoms, 36 k-points, 4 steps) on 16 vCPUs, summing to 5.4 min.", "r²SCAN single point, 8 runs: from 22 s (10 atoms, 1,183 k-points) to 3.1 min (20 atoms, 637 k-points) on 16 vCPUs, summing to 14 min.", "Together these used 6.7 vCPU-hours.", "These runs were for 4 cuts of its faces together."]}}